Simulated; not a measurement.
{"formula": "Y4InSnO", "space_group": "Cmcm", "property": "magnetic ground state among collinear orders", "method": {"name": "r²SCAN", "program": "dft", "known_error": "On metals with no moment on V to Ni or in an f shell in our tests, it told rightly whether a magnet has a net moment or is an antiferromagnet in 4 of 7, gave moments to 7 of 18 that have no magnetic order, and made weak magnets' moments several times too large. Its competing phases and elements may have used any of our builds. Put on one zero, their energies agreed within 0.13 meV per atom in nine of ten, but about one magnetic run in fifty ended in another state."}, "notes": ["The moments are spins alone, and a site's is that within a sphere whose radius is about 0.4 of its atom's shortest bond.", "A label such as Y1 counts that element's sites, in the structure's order.", "The values with spin–orbit coupling rest on a further run, with no atom moved and the spins started along c. All the others leave it out.", "The polarisation is averaged over about 0.1 eV."], "caution": "Some of these results are doubtful; see the notes after them.", "structure": {"cell": {"a": 6.465, "b": 16.845, "c": 6.459}, "sites": [["Y", "4c", 0, 0.0705, 0.25], ["Y", "4c", 0, 0.4182, 0.25], ["Y", "8d", 0.25, 0.25, 0], ["In", "4c", 0, 0.8862, 0.25], ["Sn", "4c", 0, 0.611, 0.25], ["O", "4c", 0, 0.2696, 0.25]], "relaxed_in": "r²SCAN", "starting_structure": "a calculated one from the Alexandria database"}, "values": {"magnetic_order": "ferromagnetic", "kind_of_order_is_decided_in_this_method": true, "net_moment_μB_per_formula_unit": 0.8, "magnetisation_T": 0.053, "site_moments_μB": {"Y1": 0.13, "Y2": 0.05, "Y3": 0.05, "In": -0.04}, "spin_polarisation_at_fermi_level_percent": 70, "with_spin_orbit": {"net_spin_moment_μB_per_formula_unit": 0.77}, "without_it_on_the_same_k_points": {"net_spin_moment_μB_per_formula_unit": 0.76}, "list_of_orders": [{"order": "parallel spins", "energy_meV_per_magnetic_atom": 0}, {"order": "no moments", "energy_meV_per_magnetic_atom": 14.1}]}, "ground_state": {"method": "r²SCAN", "program": "dft", "energy_above_hull_meV_per_atom": 76}, "notes_on_the_results": {"notes": ["By their coarse meshes of k-points, the list's energies can be several meV off.", "DFT often gives a metal weak moments that the real one lacks, so this one's may not be real.", "This is the lowest state found from seven collinear starts. The list's distances and energies, per magnetic atom, are from rougher runs with fewer k-points, on the structure relaxed from parallel spins. With the two compared states relaxed and with the full k-points, the best other state lies 13.7 meV per magnetic atom higher. Most of the moment lies outside the spheres of the atoms that count as magnetic, so these energies aren't couplings between those atoms' spins. The atoms that count as magnetic here are 1/4 of the Y."]}}